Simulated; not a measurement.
{"formula": "La3CuGeSe7", "space_group": "P6_3", "property": "lattice thermal conductivity", "of": {"temperature_K": 600}, "method": {"name": "the phonons' Boltzmann equation with three-phonon, four-phonon and isotope scattering, and wave-like tunnelling between branches, on forces from r²SCAN+rVV10", "program": "The DFT code, phono3py 4.13 and FourPhonon 1.3, with our own scripts for the force constants", "known_error": "In our test of r²SCAN near 300 K on 7 crystals with such strongly damped phonons, it was typically a factor of 1.4 from the measured value, and mostly too low."}, "notes": ["The conductivity is a mean over directions, for the perfect lattice as it is at 0 K, whether or not that survives to this temperature.", "The force constants were fitted to the forces in 58 randomly displaced supercells, with Born charges found by perturbation theory with r²SCAN.", "The strongest bonds set the cubic forces' share, which says little of a loosely held atom.", "The carriers' medians are weighted by the heat that each mode carries, and that of the free path needn't be the product of the other two. These medians follow whichever modes still carry the heat, so more scattering can raise them.", "Branches are counted from the lowest at each wavevector.", "The phonons' mesh has 275 wavevectors, and a listed mode's share of the heat is that of all its equivalent wavevectors together. The modes nearest Γ also stand for the longer waves that the mesh misses, so their shares, and those of the lowest frequencies, depend on the mesh.", "Tunnelling between branches is in the conductivity, and is left out of the shares of the heat and of the medians.", "An element's sites are numbered in the order in which the structure lists them.", "Wavevectors q are in the reciprocal axes of the conventional cell.", "The remaining notes are on the crystal's structure and ground state.", "r²SCAN+rVV10 puts Cu's and Ag's filled d levels too high, so such a compound's gap is typically 0.6 to 1.1 eV too narrow, and can close."], "caution": "Some of these results are doubtful; see the notes after them.", "values": {"conductivity_W_per_m_K": 0.97, "conductivity_by_axis_W_per_m_K": {"a": 0.91, "b": 0.91, "c": 1.1}, "isotopically_pure_conductivity_W_per_m_K": 0.97, "conductivity_in_100_nm_grains_W_per_m_K": 0.79, "conductivity_by_axis_within_one_100_nm_grain_W_per_m_K": {"a": 0.75, "b": 0.75, "c": 0.88}, "frequency_below_which_heat_is_carried_in_100_nm_grains_cm-1": {"50%": 35, "90%": 85}, "percent_of_heat_by_the_lowest_three_branches_in_100_nm_grains": 74, "lattice_thermal_diffusivity_mm2_per_s": 0.6, "isochoric_heat_capacity_MJ_per_m3_K": 1.61, "heat_carriers": {"median_free_path_nm": 20, "median_speed_km_per_s": 2.1, "median_lifetime_ps": 9.8, "percent_of_heat_capacity_that_carries_half_the_heat": 0.46}, "frequency_below_which_heat_is_carried_cm-1": {"50%": 32, "90%": 77}, "percent_of_heat_by_frequency_cm-1": {"0 to 20": 22, "20 to 40": 44, "40 to 60": 20, "60 to 80": 4, "80 to 100": 3, "100 to 120": 2, "over 120": 4}, "percent_of_heat_by_branch": {"1": 25, "2": 31, "3": 23, "4": 4, "5": 2, "6": 1, "7 to 72": 13}, "modes_that_carry_the_most_heat": [{"branch": 3, "at": "q = (1/5, 0, 1/11)", "equivalent_wavevectors": 12, "frequency_cm-1": 35, "speed_km_per_s": 3.7, "lifetime_ps": 10, "percent_of_heat": 8.7}, {"branch": 3, "at": "q = (1/5, 0, 0)", "equivalent_wavevectors": 6, "frequency_cm-1": 29, "speed_km_per_s": 3.7, "lifetime_ps": 12, "percent_of_heat": 6.6}, {"branch": 2, "at": "q = (1/5, 0, 1/11)", "equivalent_wavevectors": 12, "frequency_cm-1": 20, "speed_km_per_s": 2.2, "lifetime_ps": 19, "percent_of_heat": 5.8}, {"branch": 1, "at": "q = (1/5, 0, 0)", "equivalent_wavevectors": 6, "frequency_cm-1": 16, "speed_km_per_s": 2.2, "lifetime_ps": 29, "percent_of_heat": 5.7}, {"branch": 2, "at": "q = (1/5, 0, 0)", "equivalent_wavevectors": 6, "frequency_cm-1": 17, "speed_km_per_s": 2.2, "lifetime_ps": 26, "percent_of_heat": 5.0}, {"branch": 1, "at": "q = (1/5, 0, 1/11)", "equivalent_wavevectors": 12, "frequency_cm-1": 19, "speed_km_per_s": 2.1, "lifetime_ps": 15, "percent_of_heat": 4.1}, {"branch": 3, "at": "q = (0, 0, 1/11)", "equivalent_wavevectors": 2, "frequency_cm-1": 19, "speed_km_per_s": 3.8, "lifetime_ps": 21, "percent_of_heat": 2.6}, {"branch": 2, "at": "q = (1/5, 0, 2/11)", "equivalent_wavevectors": 12, "frequency_cm-1": 27, "speed_km_per_s": 2.1, "lifetime_ps": 12, "percent_of_heat": 2.6}], "heat_capacity_weighted_anharmonic_linewidth_percent_of_frequency": 5.2, "that_linewidth_without_four_phonon_scattering_percent": 1.9, "cubic_forces_at_classical_thermal_displacements_percent_of_harmonic": 26, "four_phonon_percent_of_heat_carrying_phonons_scattering": 8, "tunnelling_percent_of_conductivity": 22}, "structure": {"cell": {"a": 10.718, "c": 6.154}, "sites": [["La", "6c", 0.1306, 0.3562, 0], ["Cu", "2a", 0, 0, 0.0274], ["Ge", "2b", "1/3", "2/3", 0.4147], ["Se", "2b", "1/3", "2/3", 0.7924], ["Se", "6c", 0.0926, 0.2524, 0.5165], ["Se", "6c", 0.1006, 0.5797, 0.2644]], "relaxed_in": "r²SCAN+rVV10", "starting_structure": "a measured one from the Crystallography Open Database"}, "ground_state": {"method": "r²SCAN+rVV10", "program": "dft", "energy_above_hull_meV_per_atom": 0, "magnetic_order": "none"}, "notes_on_the_results": {"notes": ["The conductivity would be 10% higher without four-phonon scattering, and unchanged in the relaxation-time approximation.", "Our own correction for the longest sound waves, which phono3py's mesh samples poorly, gives 13% of the conductivity.", "The grains' walls are taken to scatter every phonon. The conductivity in grains includes 0.22 W/(m K) of tunnelling, which was calculated again with the walls' scattering added to the modes' widths. The values by axis within one grain include tunnelling.", "Tunnelling isn't calculated again for the mean values without four-phonon scattering and with one isotope of each element, but is held at 0.22 W/(m K).", "By the fitted force constants, the lowest optical mode at Γ is 43 cm⁻¹, moving the atoms mostly perpendicular to c, with 64% of its kinetic energy on La and 34% on Se (22% on Se2 and 11% on Se3); and the lowest mode of the waves that double the cell, at M, is 35 cm⁻¹, moving the atoms mostly perpendicular to c, with 45% of its kinetic energy on Se (25% on Se2 and 14% on Se3) and 44% on La. Under 40 cm⁻¹ the fit can be off by tens of cm⁻¹, and can hide a weak instability. A mode can be low because its atoms are heavy, so these shares needn't show which atom is held most loosely.", "At 600 K its phonons are strongly damped. Heat then also shifts their frequencies, which is left out, and can change the value by a third or more.", "A separate calculation of its harmonic spectrum, by frozen waves, found no imaginary mode at its own wavevectors."]}, "run_times": {"this_property": ["Drawing of randomly displaced supercells: 2 s on 4 vCPUs (AMD EPYC).", "r²SCAN+rVV10 single point, 62 runs: from 20 s (72 atoms, 4 k-points) to 2.5 min (120 atoms, 9 k-points) on 16 vCPUs (AMD EPYC), summing to 52 min.", "r²SCAN DFPT permittivity and Born charges with their ground state (24 atoms, 45 k-points, further k-points of its own for the field's response): 56 s on 16 vCPUs (AMD EPYC).", "phono3py and FourPhonon, phonon Boltzmann transport with three-phonon scattering and randomly sampled four-phonon processes, after a fit of force constants to given forces (24 atoms, 275 three-phonon q-points): 5.0 min on 16 vCPUs (AMD EPYC).", "Together these used 16 vCPU-hours."]}}